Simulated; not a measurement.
{"formula": "C28H34Cl4Cu2N4O2", "space_group": "P1", "property": "effective masses", "method": {"name": "r²SCAN+rVV10 without spin–orbit coupling or phonons, as the bare bands' conductivity masses, averaged over each edge's carriers at 300 K", "program": "The DFT code and BoltzTraP2 26.3.1"}, "notes": ["A carrier's mass is the harmonic mean over directions.", "The distance to the next band is the least at one k-point, among the states within 0.1 eV of the edge.", "A density-of-states mass is that of one band with both spins which would hold as many carriers.", "The moments are held in their order, which a real crystal may have lost at 300 K. Another order, even of nearly the same energy, can halve or double a heavy mass.", "Values are capped at 50 mₑ. A heavier mass is only rough, and the interpolation's noise can make it far too light.", "Coordinates of k are in the reciprocal axes of the conventional cell.", "The remaining notes are on the crystal's structure and ground state.", "r²SCAN binds monovalent Cu in oxides too weakly against divalent Cu and the metal, by about 0.1 eV for each Cu atom in our test against measurement. So it makes Cu₂O unstable against CuO and Cu, though the real one is stable. r²SCAN binds monovalent Cu in halides too weakly against divalent Cu and the metal, by 0.3 to 0.5 eV for each Cu atom in our tests against measurement. So it makes the real CuCl, CuBr and CuI unstable, and halides with less Cu too stable.", "Without a U, the gap in r²SCAN+rVV10 of a compound with moments on an open d shell can be several times too narrow.", "r²SCAN+rVV10 can choose the wrong magnetic order, or give one to a crystal that really has none."], "caution": "Some of these results are doubtful; see the notes after them.", "values": {"electron_mass_mₑ": "over 50", "electron_masses_by_direction_mₑ": {"at 17° from [110]": "over 50", "at 5° from [1−10]": "over 50", "normal to the ab plane": "over 50"}, "electron_density_of_states_mass_mₑ": 14, "effective_density_of_conduction_states_at_300_K_per_cm3": 1.3e+21, "conduction_bottom_at": "near k = (−0.26, 0.14, 0.29)", "distance_to_the_next_conduction_band_of_its_spin_eV": 0.2, "distance_to_the_conduction_bottom_of_the_other_spin_eV": 0.03, "hole_mass_mₑ": "over 50", "hole_masses_by_direction_mₑ": {"at 23° from [110]": 20, "at 11° from [1−10]": "over 50", "normal to the ab plane": "over 50"}, "hole_density_of_states_mass_mₑ": 10, "effective_density_of_valence_states_at_300_K_per_cm3": 8.3e+20, "valence_top_at": "zone-boundary point k = (0.5, 0, −0.5)", "distance_to_the_next_valence_band_of_its_spin_eV": 0.31, "distance_to_the_valence_top_of_the_other_spin_eV": 0.03}, "structure": {"cell": {"a": 5.588, "b": 6.86, "c": 19.121, "alpha": 90.64, "beta": 93.79, "gamma": 104.31}, "sites": [["N", "1a", -0.0056, -0.0072, 0.0007], ["N", "1a", 0.0104, 0.0779, 0.1342], ["N", "1a", 0.6369, 0.9129, 0.2185], ["N", "1a", 0.6629, 0.9752, 0.3529], ["H", "1a", 0.0548, 0.6394, 0.5514], ["H", "1a", 0.0539, 0.4913, 0.67], ["H", "1a", 0.043, 0.2342, 0.68], ["H", "1a", 0.1707, 0.0353, 0.9094], ["H", "1a", 0.2005, 0.2344, 0.221], ["H", "1a", 0.1525, 0.0201, 0.6191], ["H", "1a", 0.2219, 0.2893, 0.3318], ["H", "1a", 0.201, 0.9595, 0.531], ["H", "1a", 0.2225, 0.6981, 0.8795], ["H", "1a", 0.296, 0.4975, 0.7728], ["H", "1a", 0.3252, 0.4866, 0.4646], ["H", "1a", 0.3054, 0.4766, 0.9031], ["H", "1a", 0.3327, 0.9966, 0.7561], ["H", "1a", 0.4065, 0.3695, 0.5888], ["H", "1a", 0.4562, 0.28, 0.4632], ["H", "1a", 0.4284, 0.7753, 0.6659], ["H", "1a", 0.4226, 0.7014, 0.0226], ["H", "1a", 0.4459, 0.7579, 0.1317], ["H", "1a", 0.4716, 1.0163, 0.843], ["H", "1a", 0.5034, 0.8973, 0.4454], ["H", "1a", 0.6628, 0.6459, 0.6803], ["H", "1a", 0.6463, 0.1221, 0.7738], ["H", "1a", 0.7559, 0.5724, 0.3207], ["H", "1a", 0.5991, 0.481, 0.2536], ["H", "1a", 0.7452, 0.4784, 0.7621], ["H", "1a", 0.7406, 0.4539, 0.8548], ["H", "1a", 0.7412, 0.9109, 0.6775], ["H", "1a", 0.7146, 0.0131, 0.563], ["H", "1a", 0.7392, 0.5187, 0.554], ["H", "1a", 0.7671, 0.3098, 0.6597], ["H", "1a", 0.8987, 0.4899, 0.4793], ["H", "1a", 0.9969, 0.839, 0.7969], ["H", "1a", 1.0528, 0.4997, 0.0963], ["H", "1a", 0.8951, 0.4065, 0.0296], ["Cu", "1a", 0.2527, 0.1903, 0.0615], ["Cu", "1a", 0.3989, 0.789, 0.2903], ["C", "1a", -0.0092, 0.3254, 0.5712], ["C", "1a", 0.0315, 0.1275, 0.2018], ["C", "1a", 0.0657, 0.2036, 0.3583], ["C", "1a", 0.0721, 0.2106, 0.4309], ["C", "1a", 0.1387, 0.0638, 0.5647], ["C", "1a", 0.2469, 0.2911, 0.5544], ["C", "1a", 0.291, 0.3268, 0.4769], ["C", "1a", 0.3735, 0.6225, 0.8795], ["C", "1a", 0.4476, 0.5957, 0.8052], ["C", "1a", 0.5012, 0.9929, 0.7881], ["C", "1a", 0.5902, 0.7437, 0.9248], ["C", "1a", 0.5808, 0.801, 0.7736], ["C", "1a", 0.5859, 0.7742, -0.0037], ["C", "1a", 0.6053, 0.7805, 0.6951], ["C", "1a", 0.615, 0.8647, 0.1508], ["C", "1a", 0.6666, 0.9858, 0.4226], ["C", "1a", 0.7029, 0.5433, 0.8105], ["C", "1a", 0.7915, 0.8992, 0.0329], ["C", "1a", 0.8172, 0.7744, 0.8172], ["C", "1a", 0.8074, 0.8314, 0.8925], ["C", "1a", 0.8034, 0.9464, 0.1075], ["C", "1a", 0.8441, 0.0441, 0.2453], ["C", "1a", 0.8601, 0.081, 0.3209], ["C", "1a", 0.8668, 0.0998, 0.4636], ["C", "1a", 0.8823, 0.1035, 0.5417], ["C", "1a", 0.9146, 0.5008, 0.5364], ["C", "1a", 0.9633, 0.3395, 0.6497], ["C", "1a", 1.0016, 0.9581, 0.9322], ["O", "1a", 0.0667, 0.4558, 0.0485], ["O", "1a", 0.5846, 0.5238, 0.3015], ["Cl", "1a", 0.099, 0.6344, 0.2094], ["Cl", "1a", 0.1294, 0.7158, 0.3754], ["Cl", "1a", 0.5275, 0.2518, 0.9771], ["Cl", "1a", 0.5491, 0.3567, 0.1412]], "relaxed_in": "r²SCAN+rVV10", "starting_structure": "a measured one from the Crystallography Open Database"}, "ground_state": {"method": "r²SCAN+rVV10", "program": "dft", "energy_above_hull_meV_per_atom": 190, "magnetic_order": "ferrimagnetic"}, "notes_on_the_results": {"notes": ["Electrons, whose edge lies at a point near k = (−0.26, 0.14, 0.29): 100 mₑ at 17° from [110], 920 at 5° from [1−10] and over 100000 normal to the ab plane, with a harmonic mean of 270. Their density-of-states mass, that of one band with both spins which would hold as many carriers as all their valleys do, is 13.9 mₑ. At the edge's own wavevector, the next band of its spin lies 0.29 eV higher. Among the states within 0.1 eV of the edge, that vertical distance falls to about 0.20 eV. The other spin's edge lies about 0.03 eV higher.", "Holes, whose edge lies at the zone-boundary point k = (0.5, 0, −0.5): 19.8 mₑ at 23° from [110], 270 at 11° from [1−10] and 99000 normal to the ab plane, with a harmonic mean of 55. Their density-of-states mass, that of one band with both spins which would hold as many carriers as all their valleys do, is 10.3 mₑ. At the edge's own wavevector, the next band of its spin lies 0.43 eV lower. Among the states within 0.1 eV of the edge, that vertical distance falls to about 0.31 eV. The other spin's edge lies about 0.03 eV lower.", "HSE06 puts the conduction bottom at zone-boundary point k = (0.5, 0, −0.5), so the electrons' masses may differ from these.", "HSE06 puts the valence top at Γ, so the holes' masses may differ from these.", "The gap of these bands, 1.52 eV, is well under HSE06's, 2.86, but HSE06 can overstate the gaps of such compounds, so either may be the nearer.", "The remaining notes are on the crystal's structure and ground state.", "Its volume ends 6% smaller than in the measured structure from which it began. The calculation leaves out thermal and zero-point expansion.", "Its opposed Cu moments are equal, as in an antiferromagnet, and it counts as ferrimagnetic only because no symmetry relates their sites."], "on_the_method": {"known_error": "We have no test on magnets or on crystals of molecules or on bands as narrow as its electrons' and holes', whose masses depend strongly on the functional, and whose real carriers often hop as small polarons."}}, "run_times": {"this_property": ["r²SCAN+rVV10 single point with band energies, 5 runs (74 atoms, 60 k-points, spin-polarised): from 1.7 min (bands at 43 k-points) to 11 min (bands at 320 k-points) on 16 vCPUs, summing to 27 min.", "BoltzTraP2, band interpolation and Boltzmann transport (74 atoms, 8 bands, 57 irreducible k-points): 3 s on 4 vCPUs (AMD EPYC).", "Together these used 7.3 vCPU-hours."]}}